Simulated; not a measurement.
{"formula": "Na2SO3", "space_group": "P-3", "property": "relaxed structure and formation energy", "method": {"name": "r²SCAN", "program": "dft", "known_error": "On oxides and halides in our tests, it missed measured formation enthalpies by 0.07 eV per atom and volumes by 1% on average. Its competing phases and elements may have used any of our builds. Put on one zero, their energies agreed within 0.13 meV per atom in nine of ten, but about one magnetic run in fifty ended in another state."}, "notes": ["A learned potential took the relaxation's first steps, and DFT finished it. No distortion of lower symmetry was looked for, except any that an order of spins or orbitals brings, so the crystal may be unstable against one.", "The hull is built from a list of measured and predicted phases of these elements, in the same method. Most of those were relaxed by a learned potential and then loosely by DFT, which in a few left the potential's cell as it was.", "A label such as Na1 counts that element's sites, in the structure's order.", "The formation energy is relative to bcc Na, orthorhombic S₈ and O₂ molecules.", "The gap in r²SCAN is typically 20 to 30% too narrow, by our tests."], "caution": "Some of these results are doubtful; see the notes after them.", "structure": {"cell": {"a": 5.45, "c": 6.051}, "sites": [["Na", "1a", 0, 0, 0], ["Na", "1b", 0, 0, 0.5], ["Na", "2d", "1/3", "2/3", 0.1598], ["S", "2d", "1/3", "2/3", 0.664], ["O", "6g", 0.1213, 0.3809, 0.7669]], "relaxed_in": "r²SCAN", "before_relaxation": {"source": "a calculated one from the Materials Project", "space_group": "P-3", "cell": {"a": 5.523, "c": 6.199}, "sites": [["Na", "1a", 0, 0, 0], ["Na", "1b", 0, 0, 0.5], ["Na", "2d", "1/3", "2/3", 0.1659], ["S", "2d", "1/3", "2/3", 0.6649], ["O", "6g", 0.1208, 0.3823, 0.7652]]}}, "values": {"formation_energy_eV_per_atom": -1.813, "energy_above_hull_meV_per_atom": 69, "cohesive_energy_eV_per_atom": 4.08, "band_gap_eV": 5.4, "gap_is_direct": false, "least_direct_gap_eV": 5.67, "density_g_per_cm3": 2.69, "volume_Å3_per_atom": 12.97, "magnetic_order": "none", "dimensions_of_bonding": 3, "is_polar": false, "nearest_neighbours_Å": {"S–O": 1.53, "Na–O": 2.32}, "neighbours": {"Na1": "6 O at 2.32 Å [NaO₆ octahedron, angles 87 to 93°]", "Na2": "6 O at 2.45 Å [NaO₆ octahedron, angles 81 to 99°]", "Na3": "6 O (3 at 2.40 and 3 at 2.76 Å) and 2 S at 3.00 and 3.05 Å [3 more O at 3.14 Å]", "S": "3 O at 1.53 Å and 2 Na at 3.00 and 3.05 Å", "O": "1 S at 1.53 Å and 4 Na (3 at 2.32 to 2.45 and 1 at 2.76 Å)"}, "shortest_distances_of_other_pairs_Å": {"Na–Na": 3.03}, "lowest_mixture_of_other_formulas": [{"formula": "Na2SO4", "space_group": "Fddd", "share_of_atoms": 0.875, "formation_energy_eV_per_atom": -1.969, "structure_is_from": "the Materials Project"}, {"formula": "Na2S", "space_group": "Fm-3m", "share_of_atoms": 0.125, "formation_energy_eV_per_atom": -1.274, "structure_is_from": "the Materials Project"}], "energy_above_that_mixture_meV_per_atom": 69}, "measured": ["The measured heat capacity is 20.05 J/(K·mol of atoms), at 298 K, from a thermochemical table (quoted by the CRC Handbook of Chemistry and Physics, 2000).", "The measured standard entropy is 24.32 J/(K·mol of atoms), at 298 K, from a thermochemical table (quoted by the CRC Handbook of Chemistry and Physics, 2000).", "The measured refractive index is 1.517, for light polarised along c, in white light, by grain immersion in oils, on a powder (Swanson et al., NBS Circular 539, 1954).", "The measured refractive index is 1.568, for light polarised in the basal plane, in white light, by grain immersion in oils, on a powder (Swanson et al., NBS Circular 539, 1954).", "Measured: cohesive energy 2364 kJ/mol (enthalpy of atomisation at 298.15 K).", "Measured: cohesive energy 2364 kJ/mol (enthalpy of atomisation at 298 K).", "Measured: density 2.633 g/cm³ (given as specific gravity).", "Measured: density 2.633 g/cm³.", "Measured: formation enthalpy -260.6 kcal/mol (hexagonal).", "Measured: formation enthalpy -1100.8 kJ/mol (298 K).", "Measured: volume 13.10 Å³/atom (diffraction)."], "notes_on_the_results": {"notes": ["Through its 6 O, Na1 shares faces with 2 Na, edges with 6 Na, and corners with 6 S. Through its 6 O, Na2 shares faces with 2 Na, and corners with 12 Na (Na–O–Na 102 to 155°) and 6 S. Through its 6 O, Na3 shares a face with 1 S, edges with 6 Na, and corners with 6 Na (Na–O–Na 102 to 155°) and 3 S. Through its 3 O, S shares a face with 1 Na, and corners with 9 Na.", "Learned potentials relaxed some other structures of this formula and put them higher, and DFT didn't calculate them, so one may still be lower. The nearest is in space group P2_1/c, and is estimated to lie about 15 meV per atom higher.", "The relaxed crystal is itself among the listed phases, one from the Materials Project, and the Materials Project or the COD lists a sample in its space group.", "No moments survive from a start with parallel spins.", "The band gap is indirect, from A to a point near k = (0.33, 0.33, 0.13). The least direct gap lies at a point near k = (0.29, 0.29, 0.17). Here k is in the reciprocal axes of the conventional cell."]}, "run_times": {"relaxation_and_ground_state": ["r²SCAN single point, 2 runs (12 atoms): 12 s (72 k-points, spin-polarised) and 15 s (294 k-points) on 4 vCPUs (Intel Xeon).", "r²SCAN relaxation (12 atoms, 72 k-points, 6 steps): 12 s on 4 vCPUs (Intel Xeon).", "r²SCAN single point with band energies, 3 runs (12 atoms, 72 k-points): from 7 s (bands at 89 k-points) to 12 s (bands at 40 k-points) on 4 vCPUs, summing to 28 s.", "Together these used 4.5 vCPU-minutes."]}}